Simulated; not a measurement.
{"formula": "BaV2SiO8", "space_group": "C2/m", "property": "band gap", "method": {"name": "HSE06, without phonons or spin–orbit coupling, but for the values that name the coupling", "program": "dft"}, "notes": ["Coordinates of k are in the reciprocal axes of the conventional cell."], "structure": {"cell": {"a": 8.482, "b": 5.352, "c": 7.475, "beta": 93.79}, "sites": [["Ba", "2a", 0, 0, 0], ["V", "4i", 0.3666, 0, 0.6966], ["Si", "2c", 0, 0, 0.5], ["O", "4i", 0.2053, 0, 0.5529], ["O", "4i", 0.3201, 0, 0.9088], ["O", "8j", 0.0219, 0.2308, 0.332]], "relaxed_in": "r²SCAN", "starting_structure": "a calculated one from the Open Quantum Materials Database"}, "values": {"band_gap_eV": 4.58, "gap_type": "indirect, but nearly direct", "valence_top_at": "zone-boundary point k = (0, 0, 0.5)", "conduction_bottom_at": "Γ", "least_direct_gap_eV": 4.61, "least_direct_gap_at": "Γ", "band_gap_with_spin_orbit_eV": 4.58}, "ground_state": {"method": "r²SCAN", "program": "dft", "energy_above_hull_meV_per_atom": 35, "band_gap_eV": 3.41, "magnetic_order": "none"}, "notes_on_the_results": {"notes": ["Spin–orbit coupling doesn't change the gap in r²SCAN on this structure, and so is taken not to change HSE06's."], "on_the_method": {"known_error": "In our tests on 35 oxides of early transition metals to which it gave over 4 eV, HSE06's gap was always wider than the measured one, mostly an edge of absorption, by 1.0 eV on average."}}, "run_times": {"this_property": ["HSE06 single point with band energies (12 atoms, 36 k-points, bands at 3 k-points): 14 s on 16 vCPUs (AMD EPYC).", "r²SCAN+SOC single point with band energies (12 atoms, 63 k-points, with a search for the band edges over many further k-points): 14 s on 16 vCPUs (AMD EPYC).", "Together these used 7.5 vCPU-minutes.", "Of these, the runs added for a study of the band edges with spin–orbit coupling (methods run: r²SCAN+SOC) used 3.7 vCPU-minutes.", "A calculation may also rest on runs that weren't added for it."]}}